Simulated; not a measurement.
{"formula": "USnTe4", "space_group": "Cmc2_1", "property": "refractive index and optical absorption", "method": {"name": "r²SCAN+rVV10 by independent particles, moved to HSE06's gap, without excitons, local fields, phonons or spin–orbit coupling", "program": "dft", "known_error": "We have no test on magnets, and in our tests on 54 other crystals with direct gaps over 1.2 eV, it missed the refractive index measured below the gap by 3% on average."}, "notes": ["Spin–orbit coupling, which is left out, splits a partly filled f shell, and may change the gap and this spectrum markedly.", "The onsets share the error of HSE06's gap. We have no test on such magnets, and in our tests on four magnetic dioxides of actinides HSE06 missed the measured gap by 0.3 eV on average.", "Coordinates of k are in the reciprocal axes of the conventional cell.", "The remaining notes are on the crystal's structure and ground state.", "A partly filled 5f shell has several states in r²SCAN, and a calculation can end in one that is up to 0.1 eV per atom above the lowest, with another gap and another ranking of the magnetic orders.", "The ground state's moments on uranium are the spins alone, without the orbital moments that spin–orbit coupling brings. The real moments on uranium, and their order, may be quite different, or they may vanish.", "r²SCAN+rVV10 can choose the wrong magnetic order, or give one to a crystal that really has none."], "caution": "Some of these results are doubtful; see the notes after them.", "structure": {"cell": {"a": 4.325, "b": 16.161, "c": 11.217}, "sites": [["U", "4a", 0, 0.0706, 0], ["Sn", "4a", 0, 0.3299, 0.1385], ["Te", "4a", 0, 0.0582, 0.7153], ["Te", "4a", 0, 0.2938, 0.4338], ["Te", "4a", 0, 0.359, 0.6793], ["Te", "4a", 0, 0.4409, 0.9248]], "relaxed_in": "r²SCAN+rVV10", "starting_structure": "a calculated one from the Alexandria database"}, "values": {"refractive_index_at_long_wavelengths": 3.89, "electronic_permittivity": 15.1, "refractive_index_at_589_nm": 4.44, "refractive_index_at_589_nm_by_polarisation": {"along a": 3.71, "along b": 3.88, "along c": 5.52}, "birefringence_at_long_wavelengths": 1.023, "birefringence_at_589_nm": 1.816, "abbe_number": null, "onset_of_direct_absorption_at_1_per_μm_eV": 1.22, "onset_above_band_gap_eV": 0.31, "onset_of_direct_absorption_at_10_per_μm_eV": 1.31, "direct_absorption_at_589_nm_per_μm": 22, "efficiency_of_an_ideal_solar_cell_0.5_μm_thick_by_direct_absorption_percent": 22.0}, "ground_state": {"method": "r²SCAN+rVV10", "program": "dft", "energy_above_hull_meV_per_atom": 25, "magnetic_order": "ferromagnetic", "kind_of_order_is_decided_in_this_method": false}, "notes_on_the_results": {"notes": ["Every transition is moved up by 0.67 eV, which makes the least direct gap 1.21 eV, as in HSE06. The band gap in HSE06 is 0.91 eV, and without a phonon or the flip of a spin nothing is absorbed between the two.", "The transition across r²SCAN+rVV10's least direct gap, at a point near k = (0.2, 1, 0.17), is weak: its Kane energy 2|p|²/m is 0.05 eV, as a mean over polarisations (0.05 along a, 0.00 along b and 0.10 along c). The first transition at that point whose mean Kane energy is 1 eV or more lies 0.86 eV higher.", "The polarisations' onsets lie close together: their spread, from where one reaches 1 per μm to where all do, is 0.03 eV.", "Up to 8 eV, the mean ε₂, smoothed by 0.1 eV, has a peak of 19 at 2.6 eV.", "Light of 589 nm lies above the direct gap, so the index there is the real part of a complex one, which we haven't tested and which can change fast with the wavelength. The mean index rises by 0.1693 from 656 to 486 nm, for an Abbe number of 20.4, which doesn't count, since the crystal absorbs at or near those wavelengths.", "Sunlight (AM1.5G) offers 52.1 mA/cm² above the band gap of 0.91 eV, of which a film 500 nm thick on a mirror, with no reflection at its front, absorbs 39.0 by direct transitions. With only the radiative loss of a perfect absorber with that gap, a film's efficiency would be 22.0%. That is as uncertain as the absorption near the edge.", "The shift exceeds the gap that it corrects, so the strength of the absorption near the edge is uncertain. Where that absorption is strong, the index is uncertain too, even at long wavelengths. In a magnet one shift for all transitions is crude, and those within an ion's own shell, which colour many such crystals, are missing. Local fields would lower the index and the absorption most for light polarised perpendicular to its layers. In our tests on four layered semiconductors, that index less the one within the layers was 0.2 to 0.6 too high, so a large birefringence may be half the real one, and a small one many times too small or of the wrong sign. With uranium, spin–orbit coupling could lower the edge by anything from almost nothing to about 1.2 eV, and no value from this spectrum is corrected for that. If p, d or f levels of uranium and Te form a band edge, spin–orbit coupling mixes them, which can brighten a weak or forbidden transition, though not one that parity forbids. r²SCAN+rVV10 misplaces the f levels of uranium, so the transitions from or to them are unreliable.", "The remaining notes are on the crystal's structure and ground state.", "The magnetic order is undecided, since the lowest states are too close to rank with confidence.", "In r²SCAN+rVV10, a gap as narrow as this crystal's is often half the real one, or less."]}, "run_times": {"this_property": ["HSE06 single point with band energies, 2 runs (12 atoms, 24 k-points, bands at 6 k-points, spin-polarised): 7.7 to 17 min each on 16 vCPUs.", "PBEsol+U single point, 2 runs (12 atoms, 10 k-points, spin-polarised): 34 s to 3.1 min each on 4 vCPUs (Intel Xeon).", "PBEsol+U search for the lowest filling of the orbitals (12 atoms, 10 k-points, spin-polarised, light settings): 6.9 min on 4 vCPUs (Intel Xeon).", "r²SCAN+rVV10 single point with independent-particle optics, 2 runs (12 atoms, 120 k-points, spin-polarised): 4.1 min (1 k-point for the optics, 44 empty bands) and 27 min (92 empty bands, k·p interpolation between the k-points) on 16 vCPUs (Intel Xeon).", "Together these used 16 vCPU-hours."]}}